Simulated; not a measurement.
{"formula": "Nb14WIr", "space_group": "Cmmm", "property": "Mössbauer parameters", "of": {"nucleus": "193Ir"}, "method": {"name": "r²SCAN", "program": "dft", "known_error": "These runs use's own PAW data, which differ from the ground state's."}, "notes": ["Spin–orbit coupling is left out, which can move the gradients at and beside W and Ir. In our tests it moved some heavy elements' by next to nothing, and Bi's in Bi₂Se₃ by over half."], "values": {"sites": {"Ir": {"isomer_shift_mm_per_s": 1.46, "quadrupole_splitting_mm_per_s": -0.71, "Vzz_1e21_V_per_m2": -4.53, "asymmetry": 0.27, "Vzz_axis": "along b"}}}, "structure": {"cell": {"a": 6.515, "b": 9.318, "c": 9.24}, "sites": [["Nb", "2a", 0, 0, 0], ["Nb", "2b", 0.5, 0, 0], ["Nb", "4e", 0.25, 0.25, 0], ["Nb", "4f", 0.25, 0.25, 0.5], ["Nb", "8n", 0, 0.25, 0.2526], ["Nb", "8o", 0.2518, 0, 0.2578], ["W", "2c", 0.5, 0, 0.5], ["Ir", "2d", 0, 0, 0.5]], "relaxed_in": "r²SCAN", "starting_structure": "a calculated one from the Alexandria database"}, "ground_state": {"method": "r²SCAN", "program": "dft", "energy_above_hull_meV_per_atom": 13, "magnetic_order": "none"}, "notes_on_the_results": {"notes": ["The parameters are for atoms at rest. Velocities are for the γ ray of 73 keV. The splitting has the sign of eQVzz, for the ground level's tabulated quadrupole moment Q of +751 mb (Stone, IAEA, INDC(NDS)-0833, 2021).", "At Ir, a coarser mesh of k-points changes the quadrupole splitting by 0.09 mm/s.", "By Löwdin's projections in the DFT code, Ir's d orbitals hold 7.81 electrons, and dxy + dx²−y² − (dxz + dyz)/2 − dz² is −0.03, with z along the axis of Vzz. These counts move charge from anions to cations, so they compare only between sites with like neighbours, and to about 0.03 electron. A positive imbalance makes Vzz more positive, but uneven p orbitals, which aren't counted, often outweigh it.", "The isomer shift is against Ir metal, from the density at the nucleus by a straight line that is fitted to the measured shifts of 7 sites. So few sites make the known error itself unsure, and five of them are complex ions, which we calculated in salts of our own choice."]}, "run_times": {"this_property": ["r²SCAN single point with electric field gradients (16 atoms, 847 k-points): 2.5 min on 4 vCPUs (Intel Xeon).", "r²SCAN single point with electric field gradients on a coarser k-mesh as a check (16 atoms, 360 k-points): 2.5 min on 4 vCPUs (Intel Xeon).", "r²SCAN single point (16 atoms, 800 k-points): 35 s on 16 vCPUs (AMD EPYC).", "Together these used 29 vCPU-minutes."]}}